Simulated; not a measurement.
{"formula": "SrSn4Te5", "space_group": "Immm", "property": "Seebeck coefficient against doping and temperature", "of": {"carriers": "holes"}, "method": {"name": "Boltzmann equation at a constant relaxation time, on r²SCAN's bands with spin–orbit coupling and without rVV10", "program": "The DFT code and BoltzTraP2 26.3.1", "known_error": "In our tests on 18 doped crystals with gaps under 1 eV in r²SCAN, it missed 76 measured coefficients by 24 μV/K in the median, and nine in ten by under 100. Our checks add no k-points between the lines that a note describes, so a value can occasionally be off by several times what they show, above all where many bands cross near an edge, as in a supercell."}, "notes": ["Each mass is that of one parabolic band with as many holes and the same conductivity or Seebeck coefficient. Those are of the holes alone, and count the undoped crystal's own among them.", "The values without an axis are for grains of all orientations side by side.", "While one sign of carrier conducts, the coefficient depends on how the relaxation time changes with energy, and not on its length. The second set of values has scattering in proportion to the density of states, which in doped crystals missed measurements by more, nearly always falling short, and sometimes had the wrong sign.", "Doping only moves the Fermi level in the static crystal's bands, which is crude at 10²¹ per cm³. Phonon drag and polarons are left out, and whether the crystal can be so doped or so heated isn't calculated.", "The remaining notes are on the crystal's structure and ground state.", "The ground state's two gaps alone don't show whether spin–orbit coupling has inverted the bands.", "Without spin–orbit coupling, a narrow gap in r²SCAN+rVV10 of a compound of Sb, Te, Hg or Tl can be too wide as well as too narrow.", "With spin–orbit coupling a gap in r²SCAN+rVV10 is usually too narrow, unless the bands are inverted, so it needn't be nearer the real one than the gap without."], "caution": "Some of these results are doubtful; see the notes after them.", "values": {"net_doping_per_cm3": [1e+18, 1e+19, 1e+20, 1e+21], "seebeck_coefficient_microvolt_per_K": {"300 K": [247, 114, 95, 28], "600 K": [324, 260, 163, 62], "900 K": [47, 268, 218, 93]}, "seebeck_coefficient_with_scattering_by_density_of_states_microvolt_per_K": {"300 K": [177, 29, -13, 3], "600 K": [250, 107, -3, 1], "900 K": [137, 156, 40, 2]}, "seebeck_coefficient_by_axis_microvolt_per_K": {"a": {"300 K": [247, 110, 94, 17], "600 K": [345, 250, 157, 54], "900 K": [114, 283, 210, 90]}, "b": {"300 K": [248, 120, 98, 32], "600 K": [312, 272, 168, 60], "900 K": [10, 258, 221, 85]}, "c": {"300 K": [243, 104, 83, 34], "600 K": [318, 239, 158, 87], "900 K": [51, 268, 229, 132]}}, "conductivity_over_relaxation_time_1e18_per_ohm_m_s": {"300 K": [0.3, 2.4, 15, 80], "600 K": [0.25, 1.8, 13, 75], "900 K": [1.0, 1.7, 11, 69]}, "conductivity_over_relaxation_time_by_axis_1e18_per_ohm_m_s": {"a": {"300 K": [0.34, 2.7, 15, 73], "600 K": [0.26, 1.9, 13, 68], "900 K": [0.94, 1.6, 11, 63]}, "b": {"300 K": [0.43, 3.4, 25, 140], "600 K": [0.39, 2.8, 22, 130], "900 K": [1.8, 2.7, 18, 110]}, "c": {"300 K": [0.14, 1.0, 4.9, 29], "600 K": [0.1, 0.72, 4.5, 28], "900 K": [0.38, 0.63, 4.0, 29]}}, "undoped_seebeck_coefficient_microvolt_per_K": {"300 K": 117, "600 K": 36, "900 K": -1}, "undoped_seebeck_coefficient_with_scattering_by_density_of_states_microvolt_per_K": {"300 K": 335, "600 K": 202, "900 K": 124}, "undoped_seebeck_coefficient_by_axis_microvolt_per_K": {"a": {"300 K": 236, "600 K": 138, "900 K": 71}, "b": {"300 K": 33, "600 K": -27, "900 K": -38}, "c": {"300 K": 149, "600 K": 68, "900 K": 3}}, "undoped_conductivity_over_relaxation_time_1e18_per_ohm_m_s": {"300 K": 0.0016, "600 K": 0.14, "900 K": 1.0}, "undoped_conductivity_over_relaxation_time_by_axis_1e18_per_ohm_m_s": {"a": {"300 K": 0.0016, "600 K": 0.13, "900 K": 0.9}, "b": {"300 K": 0.0024, "600 K": 0.24, "900 K": 1.8}, "c": {"300 K": 0.00068, "600 K": 0.056, "900 K": 0.38}}, "undoped_carriers_of_each_sign_per_cm3": {"300 K": 3000000000000000.0, "600 K": 4e+17, "900 K": 4e+18}, "fermi_level_below_the_valence_band_top_eV": {"300 K": [0.0, 0.1, 0.23, 0.44], "600 K": [-0.09, 0.04, 0.19, 0.43], "900 K": [-0.13, -0.05, 0.14, 0.4]}, "conductivity_mass_in_electron_masses": {"300 K": [0.093, 0.12, 0.19, 0.35], "600 K": [0.14, 0.15, 0.21, 0.38], "900 K": [0.21, 0.21, 0.26, 0.41]}, "seebeck_mass_in_electron_masses": {"300 K": [0.14, 0.2, 0.73, 0.92], "600 K": [0.3, 0.37, 0.74, 1.1], "900 K": [0.58, 0.61, 0.82, 1.1]}, "highest_power_factor_over_relaxation_time_1e10_W_per_m_K2_s": {"300 K": 15, "600 K": 43, "900 K": 69}, "doping_at_that_power_factor_per_cm3": {"300 K": 2e+20, "600 K": 3e+20, "900 K": 4e+20}, "seebeck_coefficient_at_that_power_factor_microvolt_per_K": {"300 K": 73, "600 K": 118, "900 K": 141}, "with_a_coefficient_of_at_least_100_microvolt_per_K": {"highest_power_factor_over_relaxation_time_1e10_W_per_m_K2_s": {"300 K": 12}, "doping_at_that_power_factor_per_cm3": {"300 K": 7e+19}, "seebeck_coefficient_at_that_power_factor_microvolt_per_K": {"300 K": 101}}, "gap_of_these_bands_eV": 0.33}, "structure": {"cell": {"a": 4.526, "b": 6.401, "c": 22.737}, "sites": [["Sr", "2a", 0, 0, 0], ["Sn", "4i", 0, 0, 0.2024], ["Sn", "4i", 0, 0, 0.3989], ["Te", "2d", 0.5, 0, 0.5], ["Te", "4j", 0.5, 0, 0.1054], ["Te", "4j", 0.5, 0, 0.3013]], "relaxed_in": "r²SCAN+rVV10", "starting_structure": "a calculated one from the Alexandria database"}, "ground_state": {"method": "r²SCAN+rVV10", "program": "dft", "energy_above_hull_meV_per_atom": 28, "magnetic_order": "none"}, "notes_on_the_results": {"notes": ["The undoped crystal's own electrons and holes change the coefficient by 10 μV/K or more up to 10¹⁸ per cm³ at 600 K and up to 10¹⁹ at 900 K, and the second set's often at heavier doping and lower temperature too. Those values hang on the gap, and on giving electrons and holes the same relaxation time. r²SCAN usually makes a gap too narrow. HSE06 gives these bands a gap of 0.48 eV.", "The bands have a gap of 0.33 eV, against a gap of 0.52 eV without spin–orbit coupling.", "Within 0.3 eV of their top, the valence bands have maxima at a point near k = (0, 0.45, 0) (2 valleys), at the zone-boundary point k = (0.5, 0.5, 0.5) (2 valleys, 0.16 eV lower), at Γ (one valley, 0.21 eV lower) and at a point near k = (0.18, 0.37, 1) (4 valleys, 0.28 eV lower). Here k is in the reciprocal axes of the conventional cell. Valleys with a barrier of under 15 meV between them count as one. Where two bands cross, the interpolation can make the crossing look like a valley.", "The sums count the calculated bands' states within 1.2 eV of the band edges, with BoltzTraP2's limit on the Fermi function's argument (fd._FD_XMAX) set to 60. For the second set, our script finds the mean squared velocity at each energy in bins of 0.005 meV, on up to eight randomly shifted k-meshes.", "BoltzTraP2 interpolated the bands from 1,996 k-points that symmetry leaves distinct, and misses further points near the edges by about 1 meV. The crystal's lattice planes lie up to 11.4 Å apart, so each k-point near a band edge was put on a line of 16 across the zone, at right angles to those planes. As a check, the sums were repeated with lines of half as many, and with a Fourier series that is smoother from one line to the next, each time with other random shifts. That changes the given tables of Seebeck coefficients and conductivities by 3% or less, with a coefficient's size taken as at least 86 μV/K and at most 500.", "The undoped values hang on the gap, and the coefficient above all on the assumption that electrons and holes have the same relaxation time. At 900 K the two sets disagree even in its sign, so the bands alone don't settle it. At 300 K they hold only for a perfect crystal, since a real one's defects can outnumber so few carriers.", "The highest power factor is sought among the dopings of 10¹⁷ to 10²¹ per cm³ that give the coefficient the carriers' own sign, and leave the Fermi level within 0.5 eV of the gap. At 300 K its coefficient is under 100 μV/K in size, so the carriers' own conduction of heat would leave a poor thermoelectric."]}, "run_times": {"this_property": ["r²SCAN single point, 2 runs (10 atoms): 9 s (25 k-points) and 20 s (120 k-points) on 4 vCPUs (AMD EPYC).", "r²SCAN single point with band energies, 3 runs (10 atoms, 80 k-points): from 11 s (bands at 64 k-points) to 13 s (bands at 78 k-points) on 16 vCPUs (AMD EPYC), summing to 36 s.", "r²SCAN single point with band energies (10 atoms, 80 k-points, bands at 17 k-points): 19 s on 4 vCPUs (AMD EPYC).", "r²SCAN+SOC single point with band energies, 5 runs (10 atoms, 64 k-points): from 24 s (bands at 32 k-points) to 75 s (bands at 135 k-points) on 16 vCPUs, summing to 4.2 min.", "r²SCAN+SOC single point with band energies, 6 runs (10 atoms, 64 k-points): from 1.8 min to 5.2 min (both of those: bands at 239 k-points) on 16 vCPUs (Intel Xeon), summing to 22 min.", "BoltzTraP2, band interpolation and Boltzmann transport, 3 runs (10 atoms, 10 bands): from 35 s to 95 s (both of those: 1,996 irreducible k-points) on 4 vCPUs (AMD EPYC), summing to 3.2 min.", "BoltzTraP2, band interpolation and search for valleys (10 atoms, 10 bands, 570 irreducible k-points): 9 s on 4 vCPUs (AMD EPYC).", "Together these used 7.4 vCPU-hours."]}}